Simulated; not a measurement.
{"formula": "Mn2VGa", "space_group": "Fm-3m", "property": "relaxed structure and ground state", "method": {"name": "r²SCAN+D4", "program": "dft", "in_general": "The crystal is relaxed with density functional theory in a plane-wave PAW code, using r²SCAN+D4, with spin. That is r²SCAN, a meta-GGA functional, with the D4 correction for dispersion forces. DFT starts from a learned potential's guess (PET-MAD or PET-OMat) where that lies near the starting structure, and from the starting structure too where the guess goes far. A few collinear magnetic orders are tried wherever a moment survives, and the relaxation keeps the starting symmetry unless such an order lowers it. All this is at 0 K, for perfectly ordered crystals, without zero-point energy, spin–orbit coupling or a Hubbard U. D4 adds an attraction between pairs of atoms, whose strength goes by their elements, their numbers of neighbours and their estimated charges, and a term for triples. For many elements the pairs' strength can change abruptly with the number of neighbours, which put steps of up to 40 meV per atom in the energies of their measured crystals as we scaled the cells. Such steps turned up with Be, Na, Mg, K, Ca, Cr, Mn, Fe, Co, Ni, Rb, Sr, Tc, Ru, Pd, In, Sn, Cs, Ba, Eu, Re, Os, Tl and Pb, though seldom with some of them. Smaller ones, of up to about 7 meV per atom, also turned up with some of the other elements, most often Mo and W.", "caveats": ["In our tests, without D4, r²SCAN made most magnetic metals' net moments too large, a few by over half. A weak moment can be several times too large, and even a large one may not be real."]}, "notes": ["In our tests, without D4, r²SCAN made most magnetic metals' net moments too large, a few by over half. A weak moment can be several times too large, and even a large one may not be real.", "The dispersion term of r²SCAN+D4 can change abruptly with an atom's number of neighbours. As we scaled measured crystals' cells, this put steps of up to 36 meV per atom in the energies of some with Mn. We didn't check this crystal or its elements' references for such a step. One could make its cell and energy wrong."], "structure": {"cell": {"a": 6.027}, "sites": [["Mn", "8c", 0.25, 0.25, 0.25], ["V", "4a", 0, 0, 0], ["Ga", "4b", 0.5, 0.5, 0.5]], "relaxed_in": "r²SCAN+D4", "starting_structure": "a calculated one from the Materials Project", "before_relaxation": {"space_group": "Fm-3m", "cell": {"a": 6.058}, "sites": [["Mn", "8c", 0.25, 0.25, 0.25], ["V", "4a", 0, 0, 0], ["Ga", "4b", 0.5, 0.5, 0.5]]}}, "values": {"volume_Å3_per_atom": 13.68, "density_g_per_cm3": 7.0, "formation_energy_eV_per_atom": -0.323, "band_gap_eV": 0.0, "magnetic_order": "ferrimagnetic", "net_spin_moment_μB_per_formula_unit": 4.41, "largest_atomic_spin_moment_μB": 3.34}, "notes_on_the_results": {"notes": ["Relaxed Mn₂VGa: space group Fm-3m, 4 atoms in the primitive cell, 13.68 Å³ per atom, 7.00 g/cm³", "Neighbours: Mn has 4 Ga at 2.61 Å, 4 V at 2.61 Å and 6 Mn at 3.01 Å. V has 8 Mn at 2.61 Å and 6 Ga at 3.01 Å. Ga has 8 Mn at 2.61 Å and 6 V at 3.01 Å.", "Formation energy: −0.323 eV per atom, from antiferromagnetic δ-Mn (space group Im-3m, not its usual form), bcc V (space group Im-3m) and α-Ga (space group Cmce).", "Magnetism: ferrimagnetic, with a net moment of 4.41 μB per formula unit (μ₀M = 0.939 T). Spins are opposed in all of the Mn–V pairs at 2.61 Å and in none of the Mn–Mn pairs at 3.01 Å. The moments within atomic spheres, whose radii are about 0.4 of each atom's shortest bond and so grow with it, are Mn 3.34, V −1.98, Ga −0.04 μB.", "This is the lowest state found from eight collinear starts. On the structure relaxed from parallel spins, rougher runs with fewer k-points give the states these energies in meV per Mn or V atom, by the share of pairs that are opposed: this order (all of Mn–V at 2.61 Å and none of Mn–Mn at 3.01 Å), 0; 3/4 of Mn–V at 2.61 Å and half of Mn–Mn at 3.01 Å (1.2 μB on V), +170; 2/3 of Mn–Mn at 3.01 Å (no moment on V), +238. Some spins of a parallel start turned over by themselves, so there is no relaxed parallel state to compare with. The list leaves out further states, from +324 up.", "Band gap (r²SCAN+D4): none, so it is a metal. The density of states at the Fermi level, averaged over about 0.1 eV, is 0.48 per eV per atom. Its spin polarisation is 2%, in favour of the minority spin."]}, "run_times": {"this_calculation": ["r²SCAN+D4 single point, 2 runs (spin-polarised): 6 s (4 atoms, 6×6×6 k-mesh) and 19 s (8 atoms, 256 k-points, light settings) on 4 vCPUs.", "r²SCAN+D4 relaxation (4 atoms, 9×9×9 k-mesh, spin-polarised, 4 steps): 10 s on 4 vCPUs (AMD EPYC).", "r²SCAN+D4 relaxation, 2 runs (spin-polarised): 8 s (8 atoms, 392 k-points, 9 steps) and 13 s (4 atoms, 16×16×16 k-mesh, 5 steps) on 16 vCPUs (AMD EPYC).", "r²SCAN+D4 single point, 8 runs (spin-polarised): from 6 s (4 atoms, 8×8×8 k-mesh, light settings) to 20 s (8 atoms, 864 k-points) on 4 vCPUs, summing to 89 s.", "r²SCAN+D4 single point with band energies (4 atoms, 16×16×16 k-mesh, bands at 145 k-points, spin-polarised): 17 s on 4 vCPUs (Intel Xeon).", "Together these used 15 vCPU-minutes."]}}